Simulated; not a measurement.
{"material": "monolayer ZrNCl on TaC(100)", "family": "contacts to monolayer semiconductors", "design": {"channel": "ZrNCl", "contact": "TaC", "face": null}, "system": "monolayer ZrNCl on TaC(100)", "channel": "ZrNCl", "contact": "TaC", "contact_structure": "rock salt", "contact_face": "(100)", "method": "One unstrained sheet on a slab of the contact, relaxed in r²SCAN+rVV10 by our DFT code, with 0.1 eV of Gaussian smearing, from a structure that the learned potential PET-MAD had chosen and relaxed. The free sheet's HSE06 band edges, with spin–orbit shifts from r²SCAN in VASP, are placed by the electrostatic potential at the sheet's innermost atoms. The values are the cells' weighted mean.", "check_against_measurements": {"summary": "Against published spectra of 18 monolayers on clean conductors (such as those of Bruix et al.), hole barriers were 0.20 eV off (root mean square, and 0.64 at worst), and the change from one channel to another 0.13 eV off, while three monolayer transistors' electron barriers (Xing et al. and Liu et al.) were 0.16 to 0.63 eV under the calculated ones. The change from one contact to another is much less sure: in those spectra it was 0.23 eV off, no better than predicting no change (0.20), and in devices, mostly of thicker flakes that were calculated as one sheet, it was 0.34 eV off against 0.42, a gain that rests on one laboratory's series, with only 5 of 14 large calculated changes measured at half their size or more. One more measured contact gave no result, as its relaxation didn't settle. A later comparison, with one spectrum each of MoSSe, WSSe, PtTe₂, phosphorene, arsenene and PbI₂ (such as that of Sakano et al.), was worse: their hole barriers were 0.38 eV off (0.73 for phosphorene), and a change of channel 0.41 eV, against 0.73 for predicting none. Beyond those, only the dichalcogenides of Mo and W, PtSe₂, InSe and GaSe were compared. The other properties, the metallic compounds and most of the other contacts weren't.", "properties": {"electron barrier": {"bar": "missed, with an error of 0.23 eV in a change of contact in spectra, against 0.20 for predicting no change, though it met the bar in devices and, over all the spectra, for a change of channel", "least_change_taken_as_resolved": "0.45 eV"}, "hole barrier": {"bar": "missed, with an error of 0.23 eV in a change of contact in spectra, against 0.20 for predicting no change, though it met the bar in devices and, over all the spectra, for a change of channel", "least_change_taken_as_resolved": "0.45 eV"}}, "failed": {"a barrier's change between two contacts, against spectra": "an error in a change of 0.23 eV, against a bar of 0.40 and 0.20 for predicting no change, though it beat that against devices"}}, "limits": "This is an ideal, clean and static contact to an undoped sheet, unlike a metal that is evaporated straight onto one. The free sheet's edges are moved rigidly, which leaves out the contact's screening of the gap and the mixing of their states. Barriers read from transistors can be far lower. Only pure Fe, Co and Ni have spin, and no charge density wave is looked for, though a contact's free top layer can relax into one. The sheet can shift one thin slab's work function by up to about 0.3 eV.", "caution": "Some of these results are doubtful; see the notes after them.", "definitions": "The electron barrier is the sheet's conduction edge less the Fermi level, and the hole barrier the Fermi level less its valence edge. The spacing is between the two facing planes of atoms. The work of separation parts the two without letting either relax.", "free_sheet": {"structure": "β", "lattice_A": [3.604, 3.604], "ionisation_energy_eV": 7.379, "electron_affinity_eV": 4.498}, "values": {"electron_barrier_eV": 0.032, "hole_barrier_eV": 2.849, "work_function_of_slab_underside_eV": 3.642, "vacuum_level_change_on_adding_sheet_eV": 1.006, "rigid_work_of_separation_J_per_m2": 0.672, "spacing_between_outer_planes_A": 2.905}, "cells": [{"contact_thickness": "4 planes", "contact_strains": [0.0012, -0.0091], "area_A2": 78.73, "weight": 0.5, "values": {"electron_barrier_eV": 0.025, "hole_barrier_eV": 2.856, "work_function_of_slab_underside_eV": 3.612, "vacuum_level_change_on_adding_sheet_eV": 1.032, "rigid_work_of_separation_J_per_m2": 0.673, "spacing_between_outer_planes_A": 2.917}, "largest_force_eV_per_A": 0.019, "structure_from_learned_potential": {"cell_A": [[0.0, 6.242, 0.0], [-12.613, -3.121, 0.0], [0.0, 0.0, 30.096]], "symbols": ["Zr", "Zr", "N", "N", "Cl", "Cl", "Zr", "Zr", "N", "N", "Cl", "Cl", "Zr", "Zr", "N", "N", "Cl", "Cl", "Zr", "Zr", "N", "N", "Cl", "Cl", "Zr", "Zr", "N", "N", "Cl", "Cl", "Zr", "Zr", "N", "N", "Cl", "Cl", "Zr", "Zr", "N", "N", "Cl", "Cl", "Ta", "Ta", "Ta", "Ta", "Ta", "Ta", "Ta", "Ta", "C", "C", "C", "C", "C", "C", "C", "C", "Ta", "Ta", "Ta", "Ta", "Ta", "Ta", "Ta", "Ta", "C", "C", "C", "C", "C", "C", "C", "C", "Ta", "Ta", "Ta", "Ta", "Ta", "Ta", "Ta", "Ta", "C", "C", "C", "C", "C", "C", "C", "C", "Ta", "Ta", "Ta", "Ta", "Ta", "Ta", "Ta", "Ta", "C", "C", "C", "C", "C", "C", "C", "C"], "positions_A": [[-10.841, 4.136, 21.295], [-9.048, 5.18, 18.69], [-10.846, 4.13, 19.103], [-9.046, 5.18, 20.832], [-10.844, 6.217, 23.096], [-10.825, 6.221, 16.856], [-7.241, 4.138, 21.295], [-5.448, 5.176, 18.687], [-7.253, 4.134, 19.101], [-5.445, 5.176, 20.833], [-7.242, 6.217, 23.095], [-7.192, 6.224, 16.829], [-9.033, 7.261, 21.295], [-7.226, 8.296, 18.688], [-9.027, 7.263, 19.1], [-7.226, 8.296, 20.833], [-9.039, 9.338, 23.094], [-9.083, 9.344, 16.774], [-3.636, 4.14, 21.295], [-1.837, 5.174, 18.685], [-3.646, 4.142, 19.099], [-1.836, 5.174, 20.833], [-3.638, 6.218, 23.094], [-3.585, 6.224, 16.777], [-5.428, 7.259, 21.295], [-3.623, 8.3, 18.689], [-5.417, 7.256, 19.101], [-3.624, 8.301, 20.832], [-5.434, 9.338, 23.095], [-5.484, 9.344, 16.821], [-0.028, 4.141, 21.296], [1.776, 5.174, 18.686], [-0.03, 4.144, 19.1], [1.776, 5.174, 20.833], [-0.032, 6.218, 23.094], [-0.026, 6.222, 16.767], [-1.827, 7.257, 21.294], [-0.029, 8.302, 18.691], [-1.823, 7.251, 19.102], [-0.028, 8.302, 20.832], [-1.832, 9.338, 23.096], [-1.851, 9.342, 16.853], [0.001, 0.001, 13.67], [-3.161, 0.001, 13.663], [-6.316, 0.0, 13.652], [-9.465, 0.0, 13.647], [0.002, 3.121, 13.646], [-3.143, 3.121, 13.647], [-6.294, 3.121, 13.654], [-9.45, 3.122, 13.665], [-11.036, -1.56, 13.854], [-1.577, 1.561, 13.854], [-4.729, 1.56, 13.85], [-7.883, 1.559, 13.85], [-11.036, 1.559, 13.851], [-1.577, 4.68, 13.851], [-4.73, 4.68, 13.849], [-7.883, -1.56, 13.851], [-11.036, 1.56, 11.488], [-1.577, 4.681, 11.488], [-4.73, 4.681, 11.488], [-7.883, -1.56, 11.488], [-11.036, -1.56, 11.488], [-1.577, 1.56, 11.488], [-4.73, 1.56, 11.488], [-7.883, 1.56, 11.488], [-9.46, 3.121, 11.593], [0.0, 0.0, 11.593], [-3.153, 0.0, 11.593], [-6.306, 0.0, 11.593], [-9.46, 0.0, 11.593], [0.0, 3.121, 11.593], [-3.153, 3.121, 11.593], [-6.306, 3.121, 11.593], [-9.46, 0.0, 9.385], [0.0, 3.121, 9.385], [-3.153, 3.121, 9.385], [-6.306, 3.121, 9.385], [-9.46, 3.121, 9.385], [0.0, 0.0, 9.385], [-3.153, 0.0, 9.385], [-6.306, 0.0, 9.385], [-7.883, 1.56, 9.266], [-11.036, 1.56, 9.266], [-1.577, 4.681, 9.266], [-4.73, 4.681, 9.266], [-7.883, -1.56, 9.266], [-11.036, -1.56, 9.266], [-1.577, 1.56, 9.266], [-4.73, 1.56, 9.266], [-7.883, -1.56, 7.218], [-11.036, -1.56, 7.218], [-1.577, 1.56, 7.218], [-4.73, 1.56, 7.218], [-7.883, 1.56, 7.218], [-11.036, 1.56, 7.218], [-1.577, 4.681, 7.218], [-4.73, 4.681, 7.218], [-6.306, 0.0, 7.0], [-9.46, 0.0, 7.0], [0.0, 3.121, 7.0], [-3.153, 3.121, 7.0], [-6.306, 3.121, 7.0], [-9.46, 3.121, 7.0], [0.0, 0.0, 7.0], [-3.153, 0.0, 7.0]]}, "structure_after_dft": {"cell_A": [[0.0, 6.242, 0.0], [-12.613, -3.121, 0.0], [0.0, 0.0, 30.096]], "symbols": ["Zr", "Zr", "N", "N", "Cl", "Cl", "Zr", "Zr", "N", "N", "Cl", "Cl", "Zr", "Zr", "N", "N", "Cl", "Cl", "Zr", "Zr", "N", "N", "Cl", "Cl", "Zr", "Zr", "N", "N", "Cl", "Cl", "Zr", "Zr", "N", "N", "Cl", "Cl", "Zr", "Zr", "N", "N", "Cl", "Cl", "Ta", "Ta", "Ta", "Ta", "Ta", "Ta", "Ta", "Ta", "C", "C", "C", "C", "C", "C", "C", "C", "Ta", "Ta", "Ta", "Ta", "Ta", "Ta", "Ta", "Ta", "C", "C", "C", "C", "C", "C", "C", "C", "Ta", "Ta", "Ta", "Ta", "Ta", "Ta", "Ta", "Ta", "C", "C", "C", "C", "C", "C", "C", "C", "Ta", "Ta", "Ta", "Ta", "Ta", "Ta", "Ta", "Ta", "C", "C", "C", "C", "C", "C", "C", "C"], "positions_A": [[-10.842, 4.141, 21.19], [-9.049, 5.184, 18.604], [-10.846, 4.138, 19.005], [-9.045, 5.184, 20.743], [-10.842, 6.224, 22.996], [-10.814, 6.237, 16.754], [-7.241, 4.143, 21.188], [-5.448, 5.182, 18.599], [-7.253, 4.142, 19.0], [-5.444, 5.182, 20.742], [-7.24, 6.224, 22.995], [-7.164, 6.237, 16.716], [-9.035, 7.265, 21.188], [-7.225, 8.302, 18.599], [-9.026, 7.267, 18.998], [-7.229, 8.303, 20.742], [-9.037, 9.343, 22.994], [-9.097, 9.353, 16.679], [-3.638, 4.144, 21.188], [-1.838, 5.178, 18.597], [-3.648, 4.146, 18.998], [-1.836, 5.179, 20.742], [-3.636, 6.223, 22.994], [-3.57, 6.233, 16.682], [-5.431, 7.264, 21.188], [-3.623, 8.305, 18.604], [-5.42, 7.264, 19.0], [-3.627, 8.305, 20.743], [-5.433, 9.345, 22.995], [-5.511, 9.357, 16.711], [-0.03, 4.144, 21.189], [1.776, 5.178, 18.597], [-0.031, 4.147, 18.998], [1.775, 5.179, 20.742], [-0.03, 6.222, 22.995], [-0.026, 6.23, 16.672], [-1.83, 7.262, 21.19], [-0.029, 8.306, 18.607], [-1.824, 7.259, 19.005], [-0.03, 8.305, 20.744], [-1.831, 9.344, 22.996], [-1.867, 9.358, 16.751], [-0.001, -0.0, 13.742], [-3.163, -0.0, 13.737], [-6.321, 0.0, 13.723], [-9.47, -0.0, 13.708], [0.001, 3.121, 13.702], [-3.142, 3.121, 13.71], [-6.292, 3.121, 13.725], [-9.451, 3.12, 13.738], [-11.036, -1.561, 13.862], [-1.576, 1.56, 13.862], [-4.73, 1.56, 13.861], [-7.883, 1.56, 13.861], [-11.036, 1.56, 13.862], [-1.576, 4.681, 13.862], [-4.73, 4.681, 13.861], [-7.884, -1.561, 13.862], [-11.036, 1.56, 11.545], [-1.577, 4.681, 11.545], [-4.73, 4.681, 11.545], [-7.883, -1.56, 11.545], [-11.036, -1.56, 11.545], [-1.577, 1.56, 11.545], [-4.73, 1.56, 11.545], [-7.883, 1.56, 11.545], [-9.46, 3.121, 11.664], [0.0, 0.0, 11.664], [-3.153, 0.0, 11.664], [-6.306, 0.0, 11.664], [-9.46, 0.0, 11.664], [0.0, 3.121, 11.664], [-3.153, 3.121, 11.664], [-6.306, 3.121, 11.664], [-9.46, 0.0, 9.469], [0.0, 3.121, 9.469], [-3.153, 3.121, 9.469], [-6.306, 3.121, 9.469], [-9.46, 3.121, 9.469], [0.0, 0.0, 9.469], [-3.153, 0.0, 9.469], [-6.306, 0.0, 9.469], [-7.883, 1.56, 9.328], [-11.036, 1.56, 9.328], [-1.577, 4.681, 9.328], [-4.73, 4.681, 9.328], [-7.883, -1.56, 9.328], [-11.036, -1.56, 9.328], [-1.577, 1.56, 9.328], [-4.73, 1.56, 9.328], [-7.883, -1.56, 7.287], [-11.036, -1.56, 7.287], [-1.577, 1.56, 7.287], [-4.73, 1.56, 7.287], [-7.883, 1.56, 7.287], [-11.036, 1.56, 7.287], [-1.577, 4.681, 7.287], [-4.73, 4.681, 7.287], [-6.306, 0.0, 7.092], [-9.46, 0.0, 7.092], [0.0, 3.121, 7.092], [-3.153, 3.121, 7.092], [-6.306, 3.121, 7.092], [-9.46, 3.121, 7.092], [0.0, 0.0, 7.092], [-3.153, 0.0, 7.092]]}}, {"contact_thickness": "5 planes", "contact_strains": [0.0012, -0.0091], "area_A2": 78.73, "weight": 0.5, "values": {"electron_barrier_eV": 0.038, "hole_barrier_eV": 2.843, "work_function_of_slab_underside_eV": 3.672, "vacuum_level_change_on_adding_sheet_eV": 0.98, "rigid_work_of_separation_J_per_m2": 0.671, "spacing_between_outer_planes_A": 2.892}, "largest_force_eV_per_A": 0.014, "structure_from_learned_potential": {"cell_A": [[0.0, 6.242, 0.0], [-12.613, -3.121, 0.0], [0.0, 0.0, 32.342]], "symbols": ["Zr", "Zr", "N", "N", "Cl", "Cl", "Zr", "Zr", "N", "N", "Cl", "Cl", "Zr", "Zr", "N", "N", "Cl", "Cl", "Zr", "Zr", "N", "N", "Cl", "Cl", "Zr", "Zr", "N", "N", "Cl", "Cl", "Zr", "Zr", "N", "N", "Cl", "Cl", "Zr", "Zr", "N", "N", "Cl", "Cl", "Ta", "Ta", "Ta", "Ta", "Ta", "Ta", "Ta", "Ta", "C", "C", "C", "C", "C", "C", "C", "C", "Ta", "Ta", "Ta", "Ta", "Ta", "Ta", "Ta", "Ta", "C", "C", "C", "C", "C", "C", "C", "C", "Ta", "Ta", "Ta", "Ta", "Ta", "Ta", "Ta", "Ta", "C", "C", "C", "C", "C", "C", "C", "C", "Ta", "Ta", "Ta", "Ta", "Ta", "Ta", "Ta", "Ta", "C", "C", "C", "C", "C", "C", "C", "C", "Ta", "Ta", "Ta", "Ta", "Ta", "Ta", "Ta", "Ta", "C", "C", "C", "C", "C", "C", "C", "C"], "positions_A": [[-18.959, 1.018, 23.541], [-17.154, 2.051, 20.932], [-18.961, 1.022, 21.346], [-17.154, 2.051, 23.079], [-18.962, 3.095, 25.34], [-18.955, 3.1, 19.013], [-15.35, 1.017, 23.541], [-13.543, 2.053, 20.934], [-15.344, 1.02, 21.346], [-13.542, 2.052, 23.079], [-15.356, 3.095, 25.34], [-15.397, 3.101, 19.021], [-17.159, 4.135, 23.54], [-15.365, 5.178, 20.936], [-17.163, 4.128, 21.349], [-15.363, 5.178, 23.078], [-17.162, 6.215, 25.342], [-17.144, 6.22, 19.103], [-11.744, 1.015, 23.54], [-9.94, 2.057, 20.935], [-11.734, 1.012, 21.347], [-9.94, 2.057, 23.078], [-11.751, 3.094, 25.341], [-11.8, 3.101, 19.067], [-13.559, 4.136, 23.541], [-11.765, 5.174, 20.934], [-13.57, 4.132, 21.347], [-11.763, 5.174, 23.078], [-13.56, 6.215, 25.341], [-13.512, 6.222, 19.077], [-8.144, 1.014, 23.54], [-6.346, 2.059, 20.937], [-8.14, 1.008, 21.348], [-6.345, 2.058, 23.077], [-8.15, 3.094, 25.342], [-8.169, 3.099, 19.099], [-9.954, 4.138, 23.54], [-8.155, 5.172, 20.931], [-9.964, 4.14, 21.345], [-8.154, 5.172, 23.079], [-9.956, 6.216, 25.34], [-9.904, 6.223, 19.026], [0.014, -0.001, 15.889], [-3.143, 0.0, 15.9], [-6.306, 0.0, 15.905], [-9.468, -0.0, 15.898], [-0.01, 3.12, 15.887], [-3.158, 3.12, 15.879], [-6.303, 3.12, 15.878], [-9.448, 3.12, 15.88], [-11.036, -1.562, 16.094], [-1.577, 1.56, 16.096], [-4.729, 1.561, 16.099], [-7.882, 1.56, 16.098], [-11.035, 1.56, 16.095], [-1.576, 4.679, 16.095], [-4.729, 4.679, 16.096], [-7.883, -1.563, 16.096], [-11.036, 1.56, 13.745], [-1.577, 4.681, 13.745], [-4.73, 4.681, 13.745], [-7.883, -1.56, 13.745], [-11.036, -1.56, 13.745], [-1.577, 1.56, 13.745], [-4.73, 1.56, 13.745], [-7.883, 1.56, 13.745], [-9.46, 3.121, 13.808], [0.0, 0.0, 13.808], [-3.153, 0.0, 13.808], [-6.306, 0.0, 13.808], [-9.46, 0.0, 13.808], [0.0, 3.121, 13.808], [-3.153, 3.121, 13.808], [-6.306, 3.121, 13.808], [-9.46, 0.0, 11.548], [0.0, 3.121, 11.548], [-3.153, 3.121, 11.548], [-6.306, 3.121, 11.548], [-9.46, 3.121, 11.548], [0.0, 0.0, 11.548], [-3.153, 0.0, 11.548], [-6.306, 0.0, 11.548], [-7.883, 1.56, 11.551], [-11.036, 1.56, 11.551], [-1.577, 4.681, 11.551], [-4.73, 4.681, 11.551], [-7.883, -1.56, 11.551], [-11.036, -1.56, 11.551], [-1.577, 1.56, 11.551], [-4.73, 1.56, 11.551], [-7.883, -1.56, 9.373], [-11.036, -1.56, 9.373], [-1.577, 1.56, 9.373], [-4.73, 1.56, 9.373], [-7.883, 1.56, 9.373], [-11.036, 1.56, 9.373], [-1.577, 4.681, 9.373], [-4.73, 4.681, 9.373], [-6.306, 0.0, 9.289], [-9.46, 0.0, 9.289], [0.0, 3.121, 9.289], [-3.153, 3.121, 9.289], [-6.306, 3.121, 9.289], [-9.46, 3.121, 9.289], [0.0, 0.0, 9.289], [-3.153, 0.0, 9.289], [-6.306, 3.121, 7.224], [-9.46, 3.121, 7.224], [0.0, 0.0, 7.224], [-3.153, 0.0, 7.224], [-6.306, 0.0, 7.224], [-9.46, 0.0, 7.224], [0.0, 3.121, 7.224], [-3.153, 3.121, 7.224], [-4.73, 4.681, 7.0], [-7.883, -1.56, 7.0], [-11.036, -1.56, 7.0], [-1.577, 1.56, 7.0], [-4.73, 1.56, 7.0], [-7.883, 1.56, 7.0], [-11.036, 1.56, 7.0], [-1.577, 4.681, 7.0]]}, "structure_after_dft": {"cell_A": [[0.0, 6.242, 0.0], [-12.613, -3.121, 0.0], [0.0, 0.0, 32.342]], "symbols": ["Zr", "Zr", "N", "N", "Cl", "Cl", "Zr", "Zr", "N", "N", "Cl", "Cl", "Zr", "Zr", "N", "N", "Cl", "Cl", "Zr", "Zr", "N", "N", "Cl", "Cl", "Zr", "Zr", "N", "N", "Cl", "Cl", "Zr", "Zr", "N", "N", "Cl", "Cl", "Zr", "Zr", "N", "N", "Cl", "Cl", "Ta", "Ta", "Ta", "Ta", "Ta", "Ta", "Ta", "Ta", "C", "C", "C", "C", "C", "C", "C", "C", "Ta", "Ta", "Ta", "Ta", "Ta", "Ta", "Ta", "Ta", "C", "C", "C", "C", "C", "C", "C", "C", "Ta", "Ta", "Ta", "Ta", "Ta", "Ta", "Ta", "Ta", "C", "C", "C", "C", "C", "C", "C", "C", "Ta", "Ta", "Ta", "Ta", "Ta", "Ta", "Ta", "Ta", "C", "C", "C", "C", "C", "C", "C", "C", "Ta", "Ta", "Ta", "Ta", "Ta", "Ta", "Ta", "Ta", "C", "C", "C", "C", "C", "C", "C", "C"], "positions_A": [[-18.96, 1.024, 23.421], [-17.153, 2.056, 20.827], [-18.961, 1.028, 21.231], [-17.154, 2.058, 22.974], [-18.96, 3.101, 25.227], [-18.953, 3.11, 18.907], [-15.352, 1.024, 23.42], [-13.541, 2.06, 20.829], [-15.342, 1.026, 21.231], [-13.545, 2.061, 22.974], [-15.354, 3.102, 25.227], [-15.417, 3.112, 18.914], [-17.159, 4.141, 23.422], [-15.366, 5.184, 20.835], [-17.164, 4.138, 21.239], [-15.363, 5.185, 22.975], [-17.159, 6.224, 25.229], [-17.13, 6.238, 18.994], [-11.748, 1.023, 23.421], [-9.939, 2.063, 20.835], [-11.735, 1.023, 21.234], [-9.943, 2.064, 22.975], [-11.75, 3.103, 25.228], [-11.835, 3.116, 18.946], [-13.559, 4.143, 23.421], [-11.766, 5.182, 20.83], [-13.571, 4.142, 21.234], [-11.762, 5.183, 22.974], [-13.557, 6.224, 25.228], [-13.475, 6.237, 18.954], [-8.147, 1.02, 23.422], [-6.346, 2.064, 20.838], [-8.14, 1.018, 21.239], [-6.346, 2.064, 22.976], [-8.148, 3.103, 25.229], [-8.189, 3.117, 18.989], [-9.955, 4.145, 23.42], [-8.156, 5.178, 20.827], [-9.966, 4.147, 21.231], [-8.154, 5.179, 22.974], [-9.954, 6.223, 25.227], [-9.881, 6.234, 18.918], [0.019, 0.0, 15.984], [-3.142, -0.0, 15.999], [-6.308, -0.0, 16.004], [-9.472, -0.0, 15.997], [-0.019, 3.121, 15.98], [-3.166, 3.121, 15.962], [-6.305, 3.121, 15.955], [-9.444, 3.121, 15.965], [-11.036, -1.561, 16.126], [-1.577, 1.56, 16.126], [-4.73, 1.56, 16.126], [-7.882, 1.56, 16.126], [-11.036, 1.56, 16.126], [-1.577, 4.681, 16.126], [-4.73, 4.681, 16.126], [-7.882, -1.561, 16.126], [-11.036, 1.56, 13.858], [-1.577, 4.681, 13.858], [-4.73, 4.681, 13.858], [-7.883, -1.56, 13.858], [-11.036, -1.56, 13.858], [-1.577, 1.56, 13.858], [-4.73, 1.56, 13.858], [-7.883, 1.56, 13.858], [-9.46, 3.121, 13.859], [0.0, 0.0, 13.859], [-3.153, 0.0, 13.859], [-6.306, 0.0, 13.859], [-9.46, 0.0, 13.859], [0.0, 3.121, 13.859], [-3.153, 3.121, 13.859], [-6.306, 3.121, 13.859], [-9.46, 0.0, 11.625], [0.0, 3.121, 11.625], [-3.153, 3.121, 11.625], [-6.306, 3.121, 11.625], [-9.46, 3.121, 11.625], [0.0, 0.0, 11.625], [-3.153, 0.0, 11.625], [-6.306, 0.0, 11.625], [-7.883, 1.56, 11.628], [-11.036, 1.56, 11.628], [-1.577, 4.681, 11.628], [-4.73, 4.681, 11.628], [-7.883, -1.56, 11.628], [-11.036, -1.56, 11.628], [-1.577, 1.56, 11.628], [-4.73, 1.56, 11.628], [-7.883, -1.56, 9.408], [-11.036, -1.56, 9.408], [-1.577, 1.56, 9.408], [-4.73, 1.56, 9.408], [-7.883, 1.56, 9.408], [-11.036, 1.56, 9.408], [-1.577, 4.681, 9.408], [-4.73, 4.681, 9.408], [-6.306, 0.0, 9.394], [-9.46, 0.0, 9.394], [0.0, 3.121, 9.394], [-3.153, 3.121, 9.394], [-6.306, 3.121, 9.394], [-9.46, 3.121, 9.394], [0.0, 0.0, 9.394], [-3.153, 0.0, 9.394], [-6.306, 3.121, 7.296], [-9.46, 3.121, 7.296], [0.0, 0.0, 7.296], [-3.153, 0.0, 7.296], [-6.306, 0.0, 7.296], [-9.46, 0.0, 7.296], [0.0, 3.121, 7.296], [-3.153, 3.121, 7.296], [-4.73, 4.681, 7.093], [-7.883, -1.56, 7.093], [-11.036, -1.56, 7.093], [-1.577, 1.56, 7.093], [-4.73, 1.56, 7.093], [-7.883, 1.56, 7.093], [-11.036, 1.56, 7.093], [-1.577, 4.681, 7.093]]}}], "notes_on_the_results": {"known_limit": "For monolayer ZrNCl on TaC(100), the barriers depend on where in the sheet its HSE06 edges are lined up. If r²SCAN+rVV10's potential is read at the face that is away from the contact, in place of the innermost atoms, the electron barrier is about 0.12 eV higher, and the hole barrier as much lower, which is 4% of the sheet's gap. Which reading is the better is untested here, so that is an uncertainty, and not a correction. Both come from the same runs of our DFT code, and differ because the contact doesn't shift the potential evenly through the sheet.", "notes": ["in the slab's own method the sheet's conduction edge lies at −0.23 eV from the Fermi level, so with 0.1 eV of smearing electrons enter that band and hold the Fermi level there; the electron barrier uses HSE06's edge with its spin–orbit shift, which lies at +0.26 eV from that one", "some of the sheet's atoms lie about a bond's length from the contact's, so mixed states may lie in its gap"]}, "run_times": ["starting structure from the learned potential PET-MAD, 2 runs (106 to 122 atoms): 64 to 90 s each on 16 vCPUs (AMD EPYC).", "r²SCAN+rVV10 relaxation in our DFT code, 2 runs (106 to 122 atoms): 243 to 568 s each on 60 vCPUs (AMD EPYC, Intel Xeon).", "r²SCAN+rVV10 single point in our DFT code, 2 runs (106 to 122 atoms): 119 to 210 s each on 60 vCPUs (Intel Xeon).", "r²SCAN+rVV10 single points on the whole and its two parts in our DFT code, 2 runs (106 to 122 atoms): 110 to 155 s each on 60 vCPUs (AMD EPYC, Intel Xeon)."]}